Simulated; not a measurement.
{"property": "hyperfine couplings of a paramagnetic defect, as ESR and ENDOR would see them", "host": "wurtzite AlN", "formula": "AlN", "defect": "Ga on a site of Al next to a vacancy of Al", "symbol": "Ga_Al–v_Al", "charge": 0, "spin_S": "3/2", "method": "Every coupling is calculated by DFT, and not measured, in the plane-wave PAW program VASP 6.6.1 (a patched build), with the tensors as in Szász, Hornos, Marsman and Gali (Phys. Rev. B 88, 075202). Each is under its method's name: the screened hybrid HSE06; DD-PBE0, an unscreened hybrid with a share of 1/ε∞ = 0.236 of exact exchange (with ε∞ from r²SCAN in our DFT code); the meta-GGA r²SCAN; or the GGA PBEsol. With less exact exchange a trapped carrier tends to spread further. The cell has 160 sites, on r²SCAN's lattice from our DFT code, with the Γ point alone, a cutoff of 405 eV and the PAW files Al_GW, Ga_d_GW and N. The starting structure and the spin came from an earlier search over sites, shapes and spins, in r²SCAN and HSE06 in our DFT code. HSE06 relaxed it at that spin, aiming at forces under 0.05 eV/Å. Each method was then made self-consistent at that one structure and spin, from HSE06's orbitals. To show the one k-point's error, which is probably smaller in the hybrids, PBEsol was also run on a 2×2×2 Monkhorst–Pack mesh. The contact term includes VASP's perturbative term for the core's polarisation at N, which VASP finds with a GGA's potential in every method. It leaves out the frozen core's polarisation at Al and Ga. No zero-field splitting is given, since this method can't give one for spins on heavier atoms or on separate anions. The calculation is scalar-relativistic, with no spin–orbit coupling, and so has no g shift and no orbital term. It has no vibrations either. Nuclear spins, moments and abundances are from EasySpin's table, after Stone (IAEA INDC(NDS)-0658 and 0650).", "lab_check": "For nuclei other than transition-metal guests' own, the method passed its check against 73 measured couplings of 45 centres: HSE06's median error in a coupling's size was 7%, with 65 within 30%. DD-PBE0's was 7%, r²SCAN's 10% and PBEsol's 19%. HSE06's median error in 16 measured quadrupole couplings' sizes was 8%, and 58 of 71 centres had the point group of their source's model. Signs weren't checked, and many of the measured values were read from abstracts or from others' tables. Another 8 measured centres have no finished calculation.", "known_error": "In tests in HSE06 on a few centres, the largest coupling of the atom with the most spin changed by up to 7% in a cell twice as large (5 centres, in SiC, AlN, Si₃N₄ and HfO₂), by up to 3% with a higher cutoff and finer grids (9 centres), and by under 1% when relaxed further (10). In the first two of those tests, weaker couplings changed by up to 11% and 6%. All of those were at the Γ point. For five more centres in smaller cells of InGaZnO₄, In₂O₃ and ZnO, three of them at a mean-value point, the higher cutoff and finer grids changed none by over 4%. In narrower gaps the spin reaches further, and the errors are larger: for Se⁺ in Si, in PBEsol, 512 sites on a mesh changed the nearest Si's coupling by about 20%, and a weaker one by over a factor of two. Each PAW file was tested on a few small radicals or free ions, against all-electron X2C in PySCF in the same functional, with the coupling's operator by our own code. Each isotope below has VASP's error in a for the worst test with s-like spin, and for the worst with pure p or d spin, whose a comes from polarisation alone, where there was such a test. Those errors are percentages of the all-electron HSE06 value, and a positive one lies on the side away from zero. With p or d spin, much of r²SCAN's and PBEsol's difference from HSE06 in a is this error in the core's treatment, so b and the atoms' spins compare the functionals more fairly. The field gradients weren't tested in that way. Quadrupole couplings of B, Zn, Ga, Ge and In may be somewhat off. Searching 61 defects again, with three times the random moves, found a lower state at 7 of their 183 stable charges (4%).", "definitions": "Couplings are for H = S·A·I, with the state's whole spin S, and include the sign of the isotope's magnetic moment. The isotropic part a is the contact term. The axial part b is half of the dipolar principal value of largest size, so an axial tensor has a + 2b along its axis and a − b across it. At g = 2, 28.0 MHz splits a line by 1 mT. Vzz is the electric field gradient's principal value of largest size, and η is |Vxx − Vyy|/|Vzz|. In the methods other than HSE06, b and Vzz are from the principal values whose axes lie nearest to HSE06's. An atom's spin is the net spin, in electrons, of all the space that is nearer to it than to any other atom, so a vacancy's is shared among its neighbours. The parts by angular momentum are those within its PAW sphere, which misses much of a diffuse orbital and can take in some of a neighbour's. Places are in Å from the defect's middle. They and the axes are in the Cartesian frame of the primitive cell below. A small v is a vacancy.", "notes": ["Another state, with Sz = 1/2, was relaxed too, and in HSE06 lies 0.13 eV above this one. That one has opposed spins, and so is a mixture of spin states, whose own energies usually lie further apart.", "The quadrupole coupling of Al may be somewhat too small, through its PAW file."], "structure_in_HSE06": {"in_words": "One Ga lies on a 4-fold site of Al, with 4 N at 1.92 to 1.95 Å. A 4-fold site of Al is empty, 3.06 Å from the Ga.", "atoms_as_element_x_y_z_spin": ["Ga -0.77 0.44 -1.24 0.00", "N -0.95 0.55 0.66 0.70", "N 0.81 -0.47 -1.86 0.01", "N -2.37 -0.47 -1.86 0.01", "N -0.78 2.29 -1.85 0.01", "N 0.77 -0.44 3.32 0.57", "N 2.49 0.55 0.60 0.71", "N 0.77 -2.44 0.59 0.71"]}, "spin_on_all_atoms_by_element": {"HSE06": {"Al": 0.01, "Ga": 0.0, "N": 3.0}, "DD-PBE0": {"Al": 0.01, "Ga": 0.0, "N": 2.99}, "r²SCAN": {"Al": 0.0, "Ga": 0.0, "N": 3.0}, "PBEsol": {"Al": 0.06, "Ga": 0.0, "N": 2.94}, "PBEsol on the mesh": {"Al": 0.07, "Ga": 0.0, "N": 2.93}}, "isotopes": {"⁶⁹Ga": {"I": "3/2", "γ/2π_MHz/T": 10.248, "Q_barn": 0.171, "natural_abundance_percent": 60.108, "tests_on_radicals": {"with s-like spin": {"all_electron_a_in_HSE06_MHz": 1783, "VASP's_error_percent": {"HSE06": -1, "r²SCAN": -3, "PBEsol": 0}}, "with pure p spin": {"all_electron_a_in_HSE06_MHz": -310, "VASP's_error_percent": {"HSE06": 22, "r²SCAN": 31, "PBEsol": 5}}, "VASP's_error_in_b_in_HSE06_percent": -2}}, "¹⁴N": {"I": "1", "γ/2π_MHz/T": 3.078, "Q_barn": 0.02044, "natural_abundance_percent": 99.632, "tests_on_radicals": {"with s-like spin": {"all_electron_a_in_HSE06_MHz": 127, "VASP's_error_percent": {"HSE06": 2, "r²SCAN": 13, "PBEsol": 5}}, "with pure p spin": {"all_electron_a_in_HSE06_MHz": 26.2, "VASP's_error_percent": {"HSE06": 6, "r²SCAN": 67, "PBEsol": 22}}, "VASP's_error_in_b_in_HSE06_percent": 3}}, "²⁷Al": {"I": "5/2", "γ/2π_MHz/T": 11.103, "Q_barn": 0.1466, "natural_abundance_percent": 100.0, "tests_on_radicals": {"with s-like spin": {"all_electron_a_in_HSE06_MHz": 640, "VASP's_error_percent": {"HSE06": -1, "r²SCAN": -5, "PBEsol": 0}}, "with pure p spin": {"all_electron_a_in_HSE06_MHz": -118, "VASP's_error_percent": {"HSE06": 4, "r²SCAN": 11, "PBEsol": -4}}, "VASP's_error_in_b_in_HSE06_percent": 0}}}, "about_the_shells": "No symmetry was imposed on the runs. The approximate point group has those of the crystal's operations that keep the nearby atoms within 0.07 Å (0.2 Å in a flexible network, if its bonds match), and the main spins and their couplings within 15%, in HSE06 or on a mesh if one was run. Spins and tensors are averaged over it, since the supercell and its k-point often have less symmetry than the defect. Where they split like nuclei by more than that, the group found is too low. A shell is the nuclei of one element that lie about as far from the defect's middle and whose principal values match within about 5% of the largest, by symmetry or by chance. Its values are their mean, and its place, neighbours and axis are those of one of them. Only the defect's own atoms, those with the most spin and the most strongly coupled are given, and none that lies nearly as close to the defect's image in the next cell. The values are for one frozen structure, whose spin can be gathered on fewer atoms than ESR finds. A real centre that hops or tunnels between like distortions shows their average, and one on another of the host's sites may differ.", "approximate_point_group": "Cs", "shells": [{"nucleus": "⁶⁹Ga", "count": 1, "role": "the defect's own", "place_Å": "-0.77 0.44 -1.24", "from_the_nearest_atom_with_the_most_spin_Å": 3.75, "neighbours": "4 N at 1.92 to 1.95 Å", "spin_on_each_atom": {"HSE06": -0.002, "DD-PBE0": -0.002, "r²SCAN": -0.003, "PBEsol": 0.002, "PBEsol on the mesh": 0.002}, "spin_in_its_sphere_in_HSE06": {"s": -0.004, "p": -0.007, "d": 0.009}, "isotropic_a_MHz": {"HSE06": -26.7, "DD-PBE0": -26.4, "r²SCAN": -27.9, "PBEsol": -23.9, "PBEsol on the mesh": -23.9}, "axial_b_MHz": {"HSE06": 1.05, "DD-PBE0": 1.06, "r²SCAN": 1.03, "PBEsol": 1.11, "PBEsol on the mesh": 1.15}, "principal_values_in_HSE06_MHz": [-27.8, -27.7, -24.6], "axis_of_b_in_HSE06": "-0.64 0.37 0.68", "quadrupole_coupling_eQVzz/h_MHz": {"HSE06": -7.86, "DD-PBE0": -7.87, "r²SCAN": -7.66, "PBEsol": -7.89, "PBEsol on the mesh": -7.82}, "η_in_HSE06": 0.52}, {"nucleus": "¹⁴N", "count": 1, "place_Å": "-0.95 0.55 0.66", "from_the_nearest_atom_with_the_most_spin_Å": 3.44, "neighbours": "2 Al at 1.86 Å and 1 Ga at 1.92 Å", "spin_on_each_atom": {"HSE06": 0.697, "DD-PBE0": 0.695, "r²SCAN": 0.68, "PBEsol": 0.624, "PBEsol on the mesh": 0.629}, "spin_in_its_sphere_in_HSE06": {"s": 0.021, "p": 0.453}, "isotropic_a_MHz": {"HSE06": 11.8, "DD-PBE0": 11.5, "r²SCAN": 17.7, "PBEsol": 8.46, "PBEsol on the mesh": 8.57}, "core's_part_of_a_in_HSE06_MHz": -10.8, "axial_b_MHz": {"HSE06": 10.7, "DD-PBE0": 10.7, "r²SCAN": 10.6, "PBEsol": 9.25, "PBEsol on the mesh": 9.37}, "principal_values_in_HSE06_MHz": [33.2, 1.11, 0.98], "axis_of_b_in_HSE06": "0.82 -0.47 0.34", "quadrupole_coupling_eQVzz/h_MHz": {"HSE06": 4.2, "DD-PBE0": 4.19, "r²SCAN": 4.05, "PBEsol": 3.5, "PBEsol on the mesh": 3.59}, "η_in_HSE06": 0.35}, {"nucleus": "¹⁴N", "count": 2, "role": "the one with the most spin in HSE06", "place_Å": "0.77 -2.44 0.59", "neighbours": "3 Al at 1.86 to 1.88 Å", "spin_on_each_atom": {"HSE06": 0.706, "DD-PBE0": 0.704, "r²SCAN": 0.687, "PBEsol": 0.628, "PBEsol on the mesh": 0.628}, "spin_in_its_sphere_in_HSE06": {"s": 0.02, "p": 0.454}, "isotropic_a_MHz": {"HSE06": 10.5, "DD-PBE0": 10.3, "r²SCAN": 16.5, "PBEsol": 7.59, "PBEsol on the mesh": 7.66}, "core's_part_of_a_in_HSE06_MHz": -10.8, "axial_b_MHz": {"HSE06": 10.8, "DD-PBE0": 10.8, "r²SCAN": 10.6, "PBEsol": 9.28, "PBEsol on the mesh": 9.31}, "principal_values_in_HSE06_MHz": [32.1, -0.23, -0.22], "axis_of_b_in_HSE06": "0.00 0.94 0.34", "quadrupole_coupling_eQVzz/h_MHz": {"HSE06": 4.69, "DD-PBE0": 4.69, "r²SCAN": 4.55, "PBEsol": 4.0, "PBEsol on the mesh": 4.01}, "η_in_HSE06": 0.03}, {"nucleus": "¹⁴N", "count": 1, "place_Å": "0.77 -0.44 3.32", "from_the_nearest_atom_with_the_most_spin_Å": 3.37, "neighbours": "3 Al at 1.86 Å", "spin_on_each_atom": {"HSE06": 0.568, "DD-PBE0": 0.569, "r²SCAN": 0.568, "PBEsol": 0.547, "PBEsol on the mesh": 0.545}, "spin_in_its_sphere_in_HSE06": {"s": 0.018, "p": 0.377}, "isotropic_a_MHz": {"HSE06": 10.3, "DD-PBE0": 10.0, "r²SCAN": 14.8, "PBEsol": 7.4, "PBEsol on the mesh": 7.42}, "core's_part_of_a_in_HSE06_MHz": -9.01, "axial_b_MHz": {"HSE06": 8.85, "DD-PBE0": 8.86, "r²SCAN": 8.9, "PBEsol": 8.11, "PBEsol on the mesh": 8.09}, "principal_values_in_HSE06_MHz": [28.0, 1.43, 1.4], "axis_of_b_in_HSE06": "0.00 0.00 1.00", "quadrupole_coupling_eQVzz/h_MHz": {"HSE06": 3.7, "DD-PBE0": 3.71, "r²SCAN": 3.69, "PBEsol": 3.44, "PBEsol on the mesh": 3.4}, "η_in_HSE06": 0.0}, {"nucleus": "²⁷Al", "count": 2, "place_Å": "2.36 -3.14 1.27", "from_the_nearest_atom_with_the_most_spin_Å": 1.86, "neighbours": "4 N at 1.86 to 1.89 Å", "spin_on_each_atom": {"HSE06": -0.001, "DD-PBE0": -0.001, "r²SCAN": -0.002, "PBEsol": 0.002, "PBEsol on the mesh": 0.003}, "spin_in_its_sphere_in_HSE06": {"s": -0.003, "p": -0.004, "d": 0.004}, "isotropic_a_MHz": {"HSE06": -8.6, "DD-PBE0": -8.53, "r²SCAN": -8.64, "PBEsol": -7.31, "PBEsol on the mesh": -6.64}, "axial_b_MHz": {"HSE06": 0.39, "DD-PBE0": 0.39, "r²SCAN": 0.33, "PBEsol": 0.37, "PBEsol on the mesh": 0.35}, "principal_values_in_HSE06_MHz": [-9.04, -8.93, -7.82], "axis_of_b_in_HSE06": "0.87 -0.27 0.42", "quadrupole_coupling_eQVzz/h_MHz": {"HSE06": -2.7, "DD-PBE0": -2.7, "r²SCAN": -2.73, "PBEsol": -2.98, "PBEsol on the mesh": -2.9}, "η_in_HSE06": 0.64}, {"nucleus": "²⁷Al", "count": 2, "place_Å": "-0.77 2.30 1.28", "from_the_nearest_atom_with_the_most_spin_Å": 3.76, "neighbours": "4 N at 1.86 to 1.89 Å", "spin_on_each_atom": {"HSE06": 0.0, "DD-PBE0": 0.0, "r²SCAN": -0.001, "PBEsol": 0.003, "PBEsol on the mesh": 0.004}, "spin_in_its_sphere_in_HSE06": {"s": -0.003, "p": -0.004, "d": 0.004}, "isotropic_a_MHz": {"HSE06": -8.28, "DD-PBE0": -8.2, "r²SCAN": -8.35, "PBEsol": -6.93, "PBEsol on the mesh": -6.37}, "axial_b_MHz": {"HSE06": 0.44, "DD-PBE0": 0.44, "r²SCAN": 0.38, "PBEsol": 0.43, "PBEsol on the mesh": 0.41}, "principal_values_in_HSE06_MHz": [-8.76, -8.68, -7.4], "axis_of_b_in_HSE06": "0.21 0.90 0.37", "quadrupole_coupling_eQVzz/h_MHz": {"HSE06": -2.56, "DD-PBE0": -2.56, "r²SCAN": -2.57, "PBEsol": -2.79, "PBEsol on the mesh": -2.77}, "η_in_HSE06": 0.57}, {"nucleus": "²⁷Al", "count": 2, "place_Å": "2.31 2.28 1.27", "from_the_nearest_atom_with_the_most_spin_Å": 1.86, "neighbours": "4 N at 1.86 to 1.89 Å", "spin_on_each_atom": {"HSE06": -0.001, "DD-PBE0": 0.0, "r²SCAN": -0.002, "PBEsol": 0.002, "PBEsol on the mesh": 0.002}, "spin_in_its_sphere_in_HSE06": {"s": -0.003, "p": -0.004, "d": 0.004}, "isotropic_a_MHz": {"HSE06": -8.01, "DD-PBE0": -7.94, "r²SCAN": -8.12, "PBEsol": -6.75, "PBEsol on the mesh": -6.62}, "axial_b_MHz": {"HSE06": 0.39, "DD-PBE0": 0.39, "r²SCAN": 0.33, "PBEsol": 0.37, "PBEsol on the mesh": 0.36}, "principal_values_in_HSE06_MHz": [-8.45, -8.35, -7.23], "axis_of_b_in_HSE06": "-0.26 0.86 0.44", "quadrupole_coupling_eQVzz/h_MHz": {"HSE06": -2.74, "DD-PBE0": -2.74, "r²SCAN": -2.76, "PBEsol": -2.99, "PBEsol on the mesh": -2.92}, "η_in_HSE06": 0.62}, {"nucleus": "²⁷Al", "count": 2, "place_Å": "0.77 -2.24 -1.28", "from_the_nearest_atom_with_the_most_spin_Å": 1.88, "neighbours": "4 N at 1.87 to 1.89 Å", "spin_on_each_atom": {"HSE06": 0.003, "DD-PBE0": 0.003, "r²SCAN": 0.002, "PBEsol": 0.005, "PBEsol on the mesh": 0.005}, "spin_in_its_sphere_in_HSE06": {"s": -0.002, "p": -0.003, "d": 0.004}, "isotropic_a_MHz": {"HSE06": -7.39, "DD-PBE0": -7.32, "r²SCAN": -7.55, "PBEsol": -6.39, "PBEsol on the mesh": -6.35}, "axial_b_MHz": {"HSE06": 0.45, "DD-PBE0": 0.45, "r²SCAN": 0.39, "PBEsol": 0.41, "PBEsol on the mesh": 0.41}, "principal_values_in_HSE06_MHz": [-7.94, -7.73, -6.48], "axis_of_b_in_HSE06": "0.01 -0.41 0.91", "quadrupole_coupling_eQVzz/h_MHz": {"HSE06": 3.0, "DD-PBE0": 3.0, "r²SCAN": 2.82, "PBEsol": 2.75, "PBEsol on the mesh": 2.68}, "η_in_HSE06": 0.88}], "agreement_between_methods": {"about": "Each is against HSE06. The overlap is 1 − Σ|s − s′|/Σ(|s| + |s′|) over all atoms, and is 1 where their spins are the same. The counts and the mean are over the shells above that have a principal value of 5 MHz or more in HSE06, and the mean is of the changes' sizes, in the principal value whose axis lies nearest to that of HSE06's largest. DD-PBE0 has nearly HSE06's share of exact exchange in this host, so their agreement is little test.", "DD-PBE0": {"overlap_of_the_atoms'_spins": 1.0, "shells_with_the_same_sign_of_a": "8 of 8", "same_strongest_shell": true, "mean_change_in_the_largest_principal_value_percent": 1}, "r²SCAN": {"overlap_of_the_atoms'_spins": 0.98, "shells_with_the_same_sign_of_a": "8 of 8", "same_strongest_shell": true, "mean_change_in_the_largest_principal_value_percent": 7}, "PBEsol": {"overlap_of_the_atoms'_spins": 0.92, "shells_with_the_same_sign_of_a": "8 of 8", "same_strongest_shell": true, "mean_change_in_the_largest_principal_value_percent": 15}}, "host_crystal": {"space_group": "P6_3mc", "primitive_cell_Å": ["3.1071 0.0000 0.0000", "-1.5536 2.6908 0.0000", "0.0000 0.0000 4.9789"], "supercell_matrix": [[-4, 0, 0], [1, -2, 2], [2, 5, 0]], "nearest_image_Å": 12.4}, "run_times": ["a rough start in PBEsol or PBEsol+U, an HSE06 relaxation, and the couplings in HSE06 and then in the three other methods, and in PBEsol on a mesh, in VASP (159 atoms): 4,408 s on 16 vCPUs (AMD EPYC).", "a rough start in PBEsol or PBEsol+U and an HSE06 relaxation of the other state, in VASP (159 atoms): 1,660 s on 16 vCPUs (AMD EPYC)."]}